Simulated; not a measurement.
{"formula": "LiCr(PO4)(OH)", "space_group": "P-1", "property": "orbital make-up of the electronic states", "method": {"name": "r²SCAN+U (U = 1 eV on Cr), with Löwdin's projections of the states", "program": "our DFT code", "known_error": "In our tests on eleven compounds of Cr to Ni, VASP's U, which acts on other orbitals than our DFT code's, gave the d states 1 to 9 points more of the valence edge, in one made the lowest empty state another band's, and moved the d states' centre up by up to 0.4 eV and the anion's p down by up to 0.6 in the five where those were compared, while another choice of orbitals often changes a share by 10 to 60% of itself."}, "notes": ["Our DFT code projects the states on free atoms' orbitals, made orthogonal by Löwdin's method, and our own script averages over energy, so counts and shares are approximate.", "A shell's centre is the mean energy of the middle 80% of its filled states, over all its element's atoms, and its marks are the means around their 10% and 90% points. Its count includes its share of the bonds, so a formally empty shell has one too.", "What a shell has below the lowest energy that is counted, as in the 2s bands of N, O and F, is left out, so its count can be short.", "Energies are from the valence-band top, and states are counted down to −12 eV. A shell may have gaps between its marks, so its centre is a mean and needn't be a level. Weight in a distant band can pull a mark far out, and the centre too.", "The U lowers the filled states of the shell that it acts on and raises the empty ones, so these figures depend on its size.", "The shares of the highest filled and the lowest empty state are means over any states that are degenerate with them. Those within 0.3 eV can differ, since a flatter band nearby can outweigh that state.", "The rest of the states lies in shells that aren't named, such as most elements' outer s, or in no orbital, as between the atoms. Most metals' empty p shells aren't projected on, so their neighbours' counts and shares take in part of that weight.", "The remaining notes are on the crystal's structure and ground state.", "In our tests on oxides, the gap in r²SCAN with a U missed measured ones by 0.5 eV on average, and was about as often too wide as too narrow.", "r²SCAN+U can choose the wrong magnetic order, or give one to a crystal that really has none."], "caution": "The crystal's structure or ground state is in some doubt; see the notes after the results.", "structure": {"cell": {"a": 5.085, "b": 5.311, "c": 7.214, "alpha": 106.65, "beta": 109.19, "gamma": 97.69}, "sites": [["Li", "2i", 0.2549, 0.6066, 0.1767], ["Cr", "1a", 0, 0, 0], ["Cr", "1b", 0, 0, 0.5], ["H", "2i", 0.3553, 0.0694, 0.3469], ["P", "2i", 0.3227, 0.6385, 0.7684], ["O", "2i", 0.1108, 0.6597, 0.8818], ["O", "2i", 0.1587, 0.954, 0.2768], ["O", "2i", 0.2661, 0.7879, 0.6122], ["O", "2i", 0.3109, 0.3387, 0.6631], ["O", "2i", 0.3675, 0.244, 0.0669]], "relaxed_in": "r²SCAN+U (U = 1 eV on Cr)", "starting_structure": "a calculated one from the Materials Project"}, "values": {"filled_shells": {"Cr 3d": {"electrons_per_atom": 4.0, "centre_eV": -2.25, "lower_mark_eV": -5.9, "upper_mark_eV": -0.3}, "H 1s": {"electrons_per_atom": 0.3, "centre_eV": -6.49, "lower_mark_eV": -7.3, "upper_mark_eV": -4.0}, "P 3p": {"electrons_per_atom": 1.0, "centre_eV": -6.02, "lower_mark_eV": -7.0, "upper_mark_eV": -3.2}, "O 2p": {"electrons_per_atom": 5.1, "centre_eV": -3.8, "lower_mark_eV": -7.0, "upper_mark_eV": -1.5}}, "shares_within_0.3_eV_of_the_valence_band_top_percent": {"Cr 3d": 54, "O 2p": 42, "the rest": 4}, "shares_within_0.3_eV_of_the_conduction_band_bottom_percent": {"Cr 3d": 71, "O 2p": 15, "P 3p": 1, "the rest": 12}, "shares_of_the_highest_filled_state_percent": {"Cr 3d": 49, "O 2p": 49, "the rest": 2}, "shares_of_the_lowest_empty_state_percent": {"Cr 3d": 72, "O 2p": 13, "P 3p": 1, "the rest": 13}, "other_spins_edge_below_the_valence_band_top_eV": 0.98, "other_spins_edge_above_the_conduction_band_bottom_eV": 0.76, "top_and_bottom_have_opposite_spins": false}, "ground_state": {"method": "r²SCAN+U", "program": "our DFT code", "energy_above_hull_meV_per_atom": 0, "magnetic_order": "ferromagnetic", "kind_of_order_is_decided_in_this_method": false}, "notes_on_the_results": {"notes": ["The remaining notes are on the crystal's structure and ground state.", "The magnetic order is undecided, since the lowest states are too close to rank with confidence.", "The gap depends on the order: in r²SCAN+U and on the same k-points, another state, with opposed spins and no net moment, has a gap that is 0.27 eV wider."]}, "run_times": {"this_property": ["Our DFT code, r²SCAN+U single point with density of states (18 atoms, 120 k-points, 1,188-point k-mesh for the density of states, spin-polarised): 54 s on 16 vCPUs (AMD EPYC)."]}}